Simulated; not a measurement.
{"formula": "Cs6SrBr8", "space_group": "R-3", "property": "band gap under pressure", "method": {"name": "r²SCAN+rVV10, from cells of slightly less and more volume with the shape and atoms relaxed, at 0 K", "program": "dft", "known_error": "In our tests of r²SCAN on nine mostly stiff crystals without moments, the gap's dE/d ln V was on average 1.0 eV from the measured one and its dE/dP 7 meV per GPa, though a soft crystal's error per GPa can be many times that."}, "notes": ["The remaining notes are on the crystal's structure and ground state.", "The gap of a halide in r²SCAN+rVV10 is typically 25 to 35% too narrow, by our tests."], "structure": {"cell": {"a": 10.385, "c": 20.819}, "sites": [["Cs", "18f", 0.0168, 0.409, 0.9181], ["Sr", "3a", 0, 0, 0], ["Br", "6c", 0, 0, 0.344], ["Br", "18f", 0.0079, 0.247, 0.0817]], "relaxed_in": "r²SCAN+rVV10", "starting_structure": "a calculated one from the Alexandria database"}, "values": {"gap_slope_with_pressure_meV_per_GPa": 123, "gap_slope_with_log_volume_eV": -1.86, "least_direct_gap_slope_with_log_volume_eV": -2.06, "hydrostatic_bulk_modulus_GPa": 15.1}, "ground_state": {"method": "r²SCAN+rVV10", "program": "dft", "energy_above_hull_meV_per_atom": 35, "band_gap_eV": 4.7, "magnetic_order": "none"}, "notes_on_the_results": {"notes": ["With 2% less and more volume (steps of 0.02 in ln V), and the shape and atoms relaxed, the pressure changes by +0.32 and −0.29 GPa, which is a bulk modulus of 15.1 GPa. Each 1% of volume changes a by 0.33% and c by 0.33%.", "The r²SCAN+rVV10 gap changes by +37 meV when squeezed and by −38 meV when stretched, so dE/d ln V is −1.86 eV and dE/dP is 123.4 meV per GPa.", "The least direct gap changes by +41 meV when squeezed and by −41 meV when stretched, so its dE/d ln V is −2.06 eV and its dE/dP is 136.1 meV per GPa."]}, "run_times": {"this_property": ["r²SCAN+rVV10 relaxation in a fixed cell, 5 runs (15 atoms, 4×4×4 k-mesh): from 8 s (3 steps) to 25 s (1 step) on 16 vCPUs, summing to 62 s.", "r²SCAN+rVV10 single point with band energies, 3 runs (15 atoms, 3×3×3 k-mesh, bands at 30 k-points): 11 to 16 s each on 16 vCPUs (Intel Xeon), summing to 39 s.", "Together these used 27 vCPU-minutes."]}}